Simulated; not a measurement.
{"material": "amorphous Ge₃₅As₁₇Se₄₈", "nominal_atomic_percent": {"As": 17.0, "Ge": 35.0, "Se": 48.0}, "how_its_cells_were_made": "A learned potential (a NEP) cooled 6 melts of about 100 atoms (starting temperature 1200 K) at 0.7 K/ps, under 0.3 GPa, and another, PET-MAD, annealed them. VASP, in r²SCAN+rVV10 without spin, then relaxed each glass's atoms and volume at 0 K. The melts were cooled under a load, which was chosen to bring six trial glasses near their measured densities. So fast a quench leaves more disorder than a real glass has, and the composition may really crystallise or unmix.", "cell": "Number 2 of 6. One cell's values scatter about the glass's.", "atoms_in_the_cell": {"As": 18, "Ge": 36, "Se": 49}, "structure": {"method": "A learned potential's quench, last relaxed in r²SCAN+rVV10 by our DFT code.", "cubic_cell_side_angstrom": 14.246, "positions_angstrom": {"As": [[10.66, 5.54, 8.98], [10.85, 13.06, 2.59], [12.68, 6.94, 8.73], [10.16, 6.11, 11.31], [5.32, 3.5, 5.23], [4.8, 0.48, 7.63], [0.12, 11.75, 12.18], [0.83, 4.83, 10.49], [8.49, 11.84, 7.85], [9.99, 10.16, 8.76], [13.05, 12.22, 1.75], [0.64, 0.99, 11.47], [7.29, 13.03, 9.69], [11.9, 10.02, 1.72], [12.03, 8.61, 13.94], [13.45, 6.57, 11.11], [11.62, 3.73, 5.07], [12.17, 1.55, 3.94]], "Ge": [[8.02, 1.62, 0.4], [2.59, 1.26, 6.7], [12.96, 13.14, 13.68], [6.09, 6.71, 3.25], [8.69, 2.79, 6.8], [3.97, 1.43, 13.95], [4.5, 13.47, 2.47], [14.13, 6.34, 5.34], [2.23, 6.01, 3.16], [3.01, 11.37, 10.49], [9.66, 1.17, 3.82], [5.17, 10.16, 3.11], [5.35, 3.21, 2.74], [5.21, 12.44, 13.2], [2.59, 2.39, 12.06], [3.39, 6.39, 12.98], [10.28, 0.46, 0.91], [8.15, 8.52, 8.87], [8.07, 9.08, 5.01], [13.43, 3.0, 10.87], [6.08, 9.66, 11.26], [3.24, 12.33, 5.46], [7.96, 6.69, 10.52], [13.42, 8.96, 3.42], [12.13, 10.57, 6.28], [10.06, 13.86, 7.84], [13.87, 13.69, 7.71], [9.99, 3.77, 12.08], [4.88, 4.79, 10.67], [11.49, 3.25, 9.29], [12.78, 11.47, 10.37], [14.15, 9.55, 13.17], [1.34, 12.01, 8.51], [0.67, 7.65, 1.92], [4.83, 12.67, 9.13], [9.46, 10.95, 2.03]], "Se": [[3.16, 13.45, 0.32], [6.36, 11.76, 1.85], [8.68, 3.87, 14.05], [3.29, 2.6, 1.7], [3.87, 13.6, 11.23], [13.96, 10.88, 4.65], [2.6, 10.65, 6.94], [3.74, 2.79, 9.99], [6.94, 1.43, 2.55], [5.37, 13.36, 5.74], [12.13, 7.6, 4.95], [8.6, 7.53, 6.74], [7.04, 7.82, 12.39], [0.04, 0.91, 13.78], [5.77, 9.64, 5.35], [6.84, 4.9, 9.36], [1.92, 7.48, 5.16], [1.52, 4.46, 12.81], [13.12, 6.7, 0.61], [2.95, 3.38, 5.66], [0.11, 4.67, 3.72], [4.57, 8.13, 2.05], [3.07, 11.35, 3.27], [13.91, 5.28, 7.5], [7.51, 11.59, 11.58], [5.2, 4.65, 12.96], [12.21, 3.49, 12.87], [12.48, 13.74, 9.74], [9.44, 10.93, 4.54], [6.36, 5.03, 1.65], [5.9, 9.33, 8.92], [1.45, 9.61, 0.7], [10.81, 13.89, 12.97], [13.79, 10.32, 8.53], [10.73, 10.54, 11.05], [11.6, 2.36, 1.72], [11.27, 2.25, 7.1], [11.93, 13.15, 6.22], [3.57, 6.72, 10.51], [0.58, 1.69, 7.93], [5.43, 5.9, 5.38], [9.26, 3.73, 4.45], [8.26, 7.67, 3.12], [6.25, 1.09, 13.09], [4.18, 10.05, 12.63], [8.45, 0.45, 5.97], [0.87, 8.31, 11.37], [1.66, 14.03, 5.06], [9.58, 2.22, 10.33]]}}, "density": {"method": "The volume that VASP's r²SCAN+rVV10 gave after the learned potential's quench.", "known_error": "It was about 4% under the measured density in 32 chalcogenide glasses and films.", "g_per_cm3": 4.5}, "thermal_conductivity": {"method": "Calculated by the harmonic theory of Allen and Feldman, in r²SCAN+rVV10 without spin, by our plane-wave PAW DFT code. That relaxed the cell's atoms again at its volume, to 0.003 eV/Å, and found its force constants by perturbation theory, at 300 eV and Γ. They were interpolated to 4×4×4 wavevectors, with the long-ranged forces of the Born charges. A mode's diffusivity sums its couplings to the others by the heat flux, and we gave that sum's delta function a Gaussian's standard deviation of 0.41 meV, which is four spacings of the lower half of the modes. The modes have Bose–Einstein statistics, and the structure is frozen at every temperature. Anharmonicity, the long free paths of sound waves, any electrons' heat and a film's interfaces are left out.", "known_error": "It usually reads low, and it failed its check on changes. For about 35 chalcogenide glasses and films at room temperature, it gave a median of about 0.75 of the measured value, and 0.6 to 1.15 for eight in ten. Most bulk selenides read about 0.7, as did Ge₂Sb₂Te₅, the best-measured film, while one laboratory's films and two Te-rich glasses mostly read high. It followed the changes among bulk Ge–Ga–Se glasses, but among like tellurides it did worse than assuming none. Other temperatures are unchecked, and many such glasses soften or crystallise below 600 K.", "at_300_k_w_per_m_k": 0.174, "along_x_y_and_z_at_300_k_w_per_m_k": [0.164, 0.175, 0.184], "by_temperature_w_per_m_k": {"100 K": 0.154, "150 K": 0.165, "200 K": 0.17, "250 K": 0.173, "300 K": 0.174, "400 K": 0.176, "500 K": 0.177, "600 K": 0.177}}, "dielectric_response": {"method": "Perturbation theory in r²SCAN+rVV10 by our DFT code, on one shifted k-point, with the ions' part from the harmonic modes at Γ. One soft mode can dominate that part in a cell.", "known_error": "These weren't checked against measurements, and defect levels in a quenched cell's gap can inflate them. In 99 chalcogenide cells the electronic constant was a median 6% above that of a method in VASP, and the static one 9%. In this cell, the program warned that the k-points may be too few for this response.", "electronic_dielectric_constant": 9.22, "static_dielectric_constant": 14.0, "mean_born_charges_e": {"As": 0.08, "Ge": 2.11, "Se": -1.58}}, "run_times": ["r²SCAN+rVV10 relaxation, perturbation theory with a field and Allen–Feldman sums in our DFT code (103 atoms): 867 s on 16 vCPUs (AMD EPYC)."]}